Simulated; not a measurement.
{"step": "Ir(acac)(CO)2* → Ir(CO)2* + acac*", "covered_by": "O*, 8 in the cell, or 5.0 a nm²", "abbreviations": {"acac": "acetylacetonate, C5H7O2"}, "face": "Ir(111)", "about": "Part of a network of reactions for the thermal atomic layer deposition of Ir on itself. The slab was cut from the crystal at rev-vdW-DF2's lattice (a = 3.859 Å), and is 11.1 Å thick, with its lowest 67% of atoms held. In rev-vdW-DF2's tests of this slab with Cl, CO and an adatom, a finer k-mesh than the energies' moved an energy of adsorption by up to 0.02 eV (1.0%), a wider cell (where the site was the same) by 0.05 eV (2.3%), and more held layers by 0.06 eV (2.9%), where the percentages are of those energies' mean size.", "method": "Plane-wave PAW DFT in our DFT code. rev-vdW-DF2 made the structures and vibrations, from starts that learned potentials proposed, and r²SCAN+rVV10, optB88-vdW and RPBE are single points on those structures. optB88-vdW is close kin to rev-vdW-DF2, so their agreement shows little. RPBE has no dispersion, so it binds large fragments too weakly, to the slab and to each other. A star marks what is adsorbed. Energies are electronic, with no zero-point energy unless they say so. PET-MAD ran with D3 dispersion. The slab is Ir150, with its lowest 100 atoms held, in a cell of 1.61 nm² by 30 Å, with a dipole correction. Its k-mesh is 2×2 shifted for structures and 3×3 shifted for energies, which are extrapolated from a Gaussian smearing of 0.2 eV. Each energy had a search for lower electronic states. rev-vdW-DF2's also tested for a magnet, and the other methods have spin only where it found one. In a bond or a structure the slab's atoms are marked (s) and the layer's (l), and z is from the slab's highest atom under the layer alone. Atoms count as bonded within 1.22 times the sum of their covalent radii plus 0.1 Å, and hollows of different stacking aren't told apart. Wavenumbers are with the slab held still, so by the reduced mass the stretch of a bond to one of its atoms is too low, by up to about half where that atom is much the lighter. The layer is held still too, so the stretch of a heavy atom's bond to one of its light atoms can be several times too low. The layer's copies are spectators, and whatever the equation names is added to them. Every structure has that same count, which stay whole on the slab but are arranged anew, and its energy is taken against the layer alone, as its own search arranged it, which needn't be the lowest way. What is added can squeeze the spectators into the rest of a small cell, which can cost more than on a wide face at this coverage. Only a metal atom that is added, bare or in a complex, may bond to spectators, and not if one of its ligands is their like. Any other bond to one counts as another species, and so as another step. Whether such a layer would form, or last at a process's temperature, isn't tested here. Each reactant and product is at its lowest found, in a cell of its own with the whole layer. But Ir(acac)(CO)2* was sought by landing the free molecule, so a lower form may lie behind a barrier. A path may pass through such a form, and the values still count from the given one.", "the_layer_alone_in_rev-vdW-DF2": {"copies_by_their_bonds": {"O to 3 Ir": 8}}, "search": "The learned potential PET-MAD began 32 scans, tried tops in 96 further arrangements of the spectators, and refined the lowest. DFT tried 2 of its lowest paths, and a lower one may exist. Moves between sites, of the spectators too, are taken to be faster than the step.", "known_errors": ["Against 15 barriers of small molecules on Ru, Rh, Ir and NiAl, derived from measurements (three are those of functionals that match molecular beams, one of them RPBE), the mean absolute error was 0.41 eV (46% of the mean size) in rev-vdW-DF2, 0.50 (55%) in r²SCAN+rVV10, 0.35 (39%) in optB88-vdW and 0.16 (18%) in RPBE. On average rev-vdW-DF2 put the 7 from the gas 0.56 eV (77%) too low, the 5 splittings on the surface 0.29 eV (31%) too low and the 3 recombinations 0.28 eV (22%) too high. In rev-vdW-DF2, 29 differences between them of over 0.2 eV (0.87 on average) were 58% off, and 86% had the right sign. So rev-vdW-DF2 missed our pass mark (0.2 eV and 25%, with differences under 50% off and 85% right in sign). RPBE met it. Trends between faces are barely tested. No measured case had a halogen, a precursor or a large ligand, or was on Mo or a silicide.", "In all 26 whole reactions that were checked against tabulated enthalpies (of metal halides, carbonyls and RuO₄), all four methods put the way from the gaseous precursor to the film too far uphill, by a mean 1.6 to 1.9 eV a molecule (47% to 57% of the mean size). Their spread doesn't show this error, and how it's shared among the steps is unknown.", "That check is of clean faces. Among spectators only two values were checked, water's binding among O on Ru and CO's barrier to burning among O on Rh (with 0.44 of a layer, against the measured 0.5), and the mean absolute error was 0.18 eV (20% of the mean size) in rev-vdW-DF2, 0.33 (37%) in r²SCAN+rVV10, 0.18 (21%) in optB88-vdW and 0.27 (30%) in RPBE. These are too few for a pass.", "A lower arrangement may exist. A fragment that is no step's reactant has seldom had such a start.", "Of 161 random states and tops on covered faces, a search twice as long from another seed found one lower by over 0.1 eV for 29 (18%), by 1.12 eV at most, and only a higher one for 25. It found one for 1 of the 2 that had none.", "In 14 random cases with no spin in the narrower cells, VASP's r²SCAN+rVV10 gave the saddles' heights over their two ends within 0.008 eV of this program's on average (1.0% of their mean size), and 0.04 eV at worst."], "outcome": "On the lowest proposed path DFT couldn't converge this step's saddle, so the barrier is only an estimate, which may be too high or too low. The top is no stationary point: DFT relaxed it with its reacting coordinates held where PET-MAD's path was highest, and with springs on any other bond within the adsorbate that was about to part. ", "top_above_the_reactants_eV": {"clean": {"rev-vdW-DF2": 1.16, "r²SCAN+rVV10": 1.17, "optB88-vdW": 1.21, "RPBE": 1.47}}, "top_above_the_free_molecule_eV": {"clean": {"rev-vdW-DF2": -1.83, "r²SCAN+rVV10": -2.4, "optB88-vdW": -1.79, "RPBE": 0.5}}, "entrance": "PET-MAD pressed the molecule through the layer onto the slab and lifted it off in several ways, and DFT relaxed only the highest point of the lowest one or two, with the height of its centre held and springs that keep its bonds from stretching far, which can raise it. A point whose layer then moved by over 0.8 Å is passed over, so the easiest way in may be lower. It lay 3.3 Å from the slab, and at -0.77 eV against the free molecule in rev-vdW-DF2. So no clear barrier over the gas was seen, but the potential may hide one further in.", "in_rev-vdW-DF2": {"apart": {"Ir(acac)(CO)2*": "Ir to 3 Ir; C to 1 Ir (×2)"}, "at_the_top": {"bonds_to_the_slab_Å": {"Ir1–Ir(s)": [2.62, 2.65, 2.76], "O7–Ir(s)": [2.12], "C8–Ir(s)": [2.15]}, "own_bonds_Å": {"C2–C6": 1.49, "C6–O7": 1.25, "C6–C8": 1.49, "C8–C10": 1.53, "C10–C11": 1.51, "C10–O15": 1.23, "Ir1–C16": 1.85, "C16–O17": 1.16, "Ir1–C18": 1.88, "C18–O19": 1.16}, "bader_charge_e": 0.05, "bader_charges_e": {"Ir1": 0.44, "C2": 0.01, "C6": 0.85, "O7": -1.05, "C8": -0.14, "C10": 0.94, "C11": -0.01, "O15": -1.11, "C16": 0.97, "O17": -1.09, "C18": 0.97, "O19": -1.1}, "work_function_eV": {"the_layer_alone": 6.11, "with_it": 5.31}, "wavenumbers_cm-1": "24 38 48 58 66 70 78 85 100 101 117 130 144 159 172 198 240 275 363 405 411 459 470 483 491 511 530 571 608 663 778 869 942 949 979 1006 1072 1106 1182 1258 1331 1333 1393 1401 1412 1416 1530 1622 1966 2015 2931 2934 2958 2999 3018 3070 3070", "to_the_nearest_spectators_Å": ["H12–O(l) 2.45", "H9–O(l) 2.46", "H4–O(l) 2.99"]}}, "run_times": ["a search for a fragment's layers with the learned potential PET-MAD (179 atoms): 2,130 s on 16 vCPUs (AMD EPYC).", "anneals by molecular dynamics, and relaxations with a learned potential, and not DFT (158 atoms): 141 s on one shared H100.", "relaxations with a learned potential, and not DFT (158 atoms): 1 s on one shared H100.", "rev-vdW-DF2 relaxation of a slab in our DFT code, 4 runs (158 atoms): 162 to 243 s each on 16 vCPUs (AMD EPYC).", "a run of our DFT code that needed more memory, 3 runs (158 to 177 atoms): 214 to 381 s each on 16 vCPUs (AMD EPYC).", "rev-vdW-DF2 single point on a slab in our DFT code, with a search for lower electronic states, 3 runs (158 to 177 atoms): 683 to 1,373 s each on 32 vCPUs (AMD EPYC).", "a search for a fragment's poses with the learned potential PET-MAD (169 atoms): 3,458 s on 16 vCPUs (AMD EPYC).", "a search for a step's saddles with the learned potential PET-MAD, 2 runs (169 to 177 atoms): 4,315 to 5,324 s each on 16 vCPUs (AMD EPYC).", "a search for a fragment's poses among spectators with the learned potential PET-MAD (177 atoms): 1,438 s on 16 vCPUs (AMD EPYC).", "rev-vdW-DF2 search for a saddle and its ends in our DFT code, with the learned potential PET-MAD choosing the steps (177 atoms): 19,211 s on 16 vCPUs (Intel Xeon).", "r²SCAN+rVV10 single point on a slab in our DFT code, with a search for lower electronic states, 2 runs (158 to 177 atoms): 910 to 1,480 s each on 16 vCPUs (AMD EPYC, Intel Xeon).", "optB88-vdW single point on a slab in our DFT code, with a search for lower electronic states, 2 runs (158 to 177 atoms): 325 to 485 s each on 16 vCPUs (AMD EPYC, Intel Xeon).", "RPBE single point on a slab in our DFT code, with a search for lower electronic states, 2 runs (158 to 177 atoms): 229 to 288 s each on 16 vCPUs (AMD EPYC, Intel Xeon).", "rev-vdW-DF2 single point on a slab in our DFT code, with a search for lower electronic states (158 atoms): 134 s on 16 vCPUs (AMD EPYC).", "rev-vdW-DF2 force constants of an adsorbate by finite differences in our DFT code, 4 runs (177 atoms): 1,482 to 4,659 s each on 16 vCPUs (AMD EPYC, Intel Xeon)."]}